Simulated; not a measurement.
{"formula": "Sc2CrGaC", "space_group": "P4/mmm", "property": "relaxed structure and formation energy", "method": {"name": "r²SCAN", "program": "dft", "known_error": "On magnetic metals in our tests, it missed measured formation enthalpies by 0.08 eV per atom and volumes by 2% on average. Its competing phases and elements may have used any of our builds. Put on one zero, their energies agreed within 0.13 meV per atom in nine of ten, but about one magnetic run in fifty ended in another state."}, "notes": ["A learned potential took the relaxation's first steps, and DFT finished it. No distortion of lower symmetry was looked for, except any that an order of spins or orbitals brings, so the crystal may be unstable against one.", "The hull is built from a list of measured and predicted phases of these elements, in the same method. Most of those were relaxed by a learned potential and then loosely by DFT, which in a few left the potential's cell as it was.", "In our tests the cohesive energies of 22 transition metals missed by 0.4 eV per atom on average, and a compound carries its elements' errors in proportion.", "The states at the Fermi level are averaged over about 0.1 eV.", "Our list of phases has no other structure of this formula, so none was compared.", "r²SCAN puts the magnetic metals Cr, Fe and Co too low in energy beside many of their compounds, so one that has been made can seem unstable, most of all where that element is among its competing phases. In our tests, the formation energies of CoSb, Co₂P, Zr₂Co, HfCo₂, FeGe, FeSi and Cr₃Si lay about 0.1 to 0.2 eV per atom above measured ones, but those of Pt's alloys with Cr or Fe (CrPt₃, FePt, FePt₃ and Fe₃Pt) lay about as far below.", "r²SCAN can give a metal moments that are too large, or that the real one lacks, and can choose the wrong order."], "values": {"formation_energy_eV_per_atom": -0.549, "energy_above_hull_meV_per_atom": 45, "cohesive_energy_eV_per_atom": 4.95, "band_gap_eV": 0.0, "states_at_fermi_level_per_eV_per_atom": 0.44, "unenhanced_sommerfeld_coefficient_mJ_per_K2_per_mol_of_atoms": 1.04, "density_g_per_cm3": 4.65, "volume_Å3_per_atom": 15.98, "magnetic_order": "antiferromagnetic", "kind_of_order_is_decided_in_this_method": true, "net_moment_μB_per_formula_unit": 0.0, "dimensions_of_bonding": 3, "is_polar": false, "nearest_neighbours_Å": {"Cr–C": 2.01, "Sc–C": 2.23, "Sc–Ga": 3.0}, "neighbours": {"Sc": "2 C at 2.23 Å (180° apart), 4 Cr at 3.00 Å, 4 Ga at 3.00 Å and 4 Sc at 3.15 Å", "Cr": "2 C at 2.01 Å (180° apart), 8 Sc at 3.00 Å and 4 Ga at 3.15 Å", "Ga": "8 Sc at 3.00 Å and 4 Cr at 3.15 Å [cuboctahedron]", "C": "2 Cr at 2.01 Å (180° apart) and 4 Sc at 2.23 Å [CCr₂Sc₄ octahedron]"}, "lowest_mixture_of_other_formulas": [{"formula": "Sc3GaC", "space_group": "Pm-3m", "share_of_atoms": 0.571, "formation_energy_eV_per_atom": -0.786, "structure_is_from": "the Materials Project"}, {"formula": "Sc2Cr4Ga3C3", "space_group": "C2/c", "share_of_atoms": 0.343, "formation_energy_eV_per_atom": -0.424, "structure_is_from": "OQMD"}, {"formula": "Cr", "share_of_atoms": 0.086}], "energy_above_that_mixture_meV_per_atom": 45}, "structure": {"cell": {"a": 4.458, "c": 4.021}, "sites": [["Sc", "2e", 0, 0.5, 0.5], ["Cr", "1a", 0, 0, 0], ["Ga", "1c", 0.5, 0.5, 0], ["C", "1b", 0, 0, 0.5]], "relaxed_in": "r²SCAN", "before_relaxation": {"source": "a calculated one from the Alexandria database", "space_group": "P4/mmm", "cell": {"a": 4.506, "c": 3.89}, "sites": [["Sc", "2e", 0, 0.5, 0.5], ["Cr", "1a", 0, 0, 0], ["Ga", "1c", 0.5, 0.5, 0], ["C", "1b", 0, 0, 0.5]]}}, "notes_on_the_results": {"notes": ["The formation energy is relative to hcp Sc (ferromagnetic in r²SCAN, unlike the real metal; the moments lower that metal by about 40 meV per Sc atom), antiferromagnetic bcc Cr, α-Ga and graphite."]}, "run_times": {"relaxation_and_ground_state": ["The learned potential PET-OMat, first guess at the structure, which DFT may not use (5 atoms): 11 s on 4 vCPUs (AMD EPYC).", "r²SCAN single point, 12 runs: from 6 s (5 atoms, 108 k-points, spin-polarised) to 23 s (5 atoms, 1,134 k-points, spin-polarised) on 4 vCPUs (AMD EPYC), summing to 2.5 min.", "r²SCAN relaxation (5 atoms, 490 k-points, spin-polarised, 6 steps): 18 s on 4 vCPUs (AMD EPYC).", "r²SCAN relaxation, 4 runs (spin-polarised): from 8 s (5 atoms, 1,134 k-points, 4 steps) to 19 s (10 atoms, 252 k-points, 6 steps) on 16 vCPUs (AMD EPYC), summing to 54 s.", "r²SCAN single point with band energies (10 atoms, 512 k-points, bands at 148 k-points, spin-polarised): 11 s on 16 vCPUs (AMD EPYC).", "Together these used 29 vCPU-minutes."]}}